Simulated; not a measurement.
{"title": "On MgF₂(110), one Mg atom takes 1 H in exchange for the surface's halide", "sort": "ligand exchange", "process": "A model of a step in thermal atomic layer etching. Materials and reagents are varied systematically, so this pair needn't be a known or workable etch.", "surface": "MgF₂(110). The reacting atom is one of the top Mg atoms, chosen for its low coordination. It starts with 5 F as neighbours, of which no F is terminal.", "notation": "Each energy is that of its equation's right side less the left, so it's negative where energy is released. What isn't in square brackets is a gas.", "series": [{"series": "On fluorides and fluorinated surfaces, a metal atom takes 1 H in exchange for the surface's halide", "what_changes": "the surface", "here": "MgF₂(110)"}, {"series": "On the (110) face of a rutile difluoride, a metal atom takes 1 H in exchange for the surface's halide", "what_changes": "the compound", "here": "MgF₂"}, {"series": "On MgF₂(110), one Mg atom takes 1 of an anionic ligand in exchange for the surface's halide", "what_changes": "the ligand", "here": "H"}, {"series": "On MgF₂(110), one Mg atom takes one H after another", "what_changes": "their number", "here": 1}], "method": {"slab": "The slab was cut from the crystal, at r²SCAN+rVV10's lattice, as a stoichiometric and nonpolar one whose ending the learned potential PET-MAD chose. Both its sides were relaxed in r²SCAN+rVV10 before its lowest atoms were held. For this record DFT relaxed all but the 40 held atoms of the slab's 144 (Mg₄₈F₉₆), in a periodic cell of 13.02 by 13.78 Å at 62° (1.58 nm²) that is 30 Å high.", "dft": "Plane-wave PAW DFT in our DFT code, with a cutoff of 570 eV (around which the plane waves fade out), the Γ point alone, Gaussian smearing of 0.02 eV and a dipole correction. Each gas is one molecule in a box, at the same cutoff. Structures were converged on r²SCAN+rVV10's own forces, to 0.03 eV/Å unless a doubt says otherwise, by our optimiser, in which a learned potential only chooses the next point. Each energy is then a single point with a search for lower electronic states, magnetic ones included. The values in HSE06-D3(BJ), rev-vdW-DF2, RPBE and ωB97M-V are such single points on r²SCAN+rVV10's structures, and not those methods' own minima or saddles. RPBE has no dispersion term, so can put a state that dispersion binds, as it does a large adsorbed molecule, far too high.", "search": "Each changed surface was searched with the potential PET-MAD-S 1.6, learned from r²SCAN without spin, with D3(BJ) added, in 240 to 528 relaxations from random starts, short hot dynamics, ligands placed anew and hops of anions. Only forms in which every ligand is whole and bonded to the reacting atom, and no other metal atom has moved by over 1.6 Å, were counted. Those counts include a deeper search, from new starts and with more moves of anions, for the surface without its Mg atom and 2 F. The vacancy was also searched without the limit on moves. Molecules' shapes and spins were searched with the learned potential OrbMol-v2. DFT relaxed the lowest one or few of each, and its own lowest is given. A lower form may exist.", "crystal": "The bulk crystal is MgF₂ in the space group P4_2/mnm, relaxed in r²SCAN+rVV10, with a 5×5×7 mesh of k-points."}, "known_errors": ["This sort missed our check against the temperatures at which chlorosilanes and TiCl₄ begin to etch fluoride powders, which tests only an order. Over 17 cases, the energy of an atom's whole removal from one flat face in r²SCAN+rVV10 put 28 of 38 like pairs (74%) in the measured order, where the mark was 75% and chance gives 50%. Those cases rest on seven slabs, and no other ligand or sort of surface was tested.", "A search with twice the effort and another seed led DFT to a form of one of the changed surfaces over 0.1 eV lower in 11 of 46 repeated cases (by up to 1.33 eV). Those repeats were made without any deeper search. On halides, slabs with 1.5 to 2.1 times the atoms changed 12 cases' energies by 0.076 eV on average (2.1% of their mean size), and by at most 0.22. VASP, on the same structures and where it found the same total moments, changed 26 cases' energies by 0.035 eV on average (1.3% of their mean size), and by at most 0.18. A finer k-mesh changed 24 cases' energies by 0.007 eV on average (0.2% of their mean size), and by at most 0.08.", "With two or more ligands on the atom, one search alone can miss a far lower form. ", "Molecules and crystals passed our check of the changes between like cases, against measured or tabulated enthalpies, which include the vibrations that these energies lack. r²SCAN+rVV10's mean errors, with their shares of the enthalpies' mean size, were 0.17 eV (5%) for 19 sublimations of halides, 0.10 eV (9%) for 13 gaseous dimers and adducts, 0.31 eV (33%) for 9 gas reactions that each exchange two to four F for Cl (half of it from InF₃ alone) and 0.33 eV (35%) for 4 reactions that form gaseous acetylacetonates. In the first two groups its values mostly lie above the enthalpies. On r²SCAN+rVV10's structures the four shares were 4, 8, 50 and 52% in HSE06-D3(BJ); 11, 10, 39 and 46% in rev-vdW-DF2; 43, 42, 41 and 53% in RPBE; 4, 5, 35 and 24% in ωB97M-V.", "Energies are electronic ones, extrapolated to no smearing, with no zero-point, thermal or entropy terms and no spin–orbit coupling. They hold for this slab and coverage, and the slab's size wasn't varied for this case.", "These are differences between minima. No barrier was calculated, nor any decomposition of the ligands, and each gas is the one written molecule, though some would condense or form larger ones."], "values": [{"quantity": "energy to take up the last ligand from its acid", "definition": "[the starting surface] + H₂ → [the surface with 1 H on its Mg atom and 1 F fewer] + HF", "eV": {"r²SCAN+rVV10": 2.6, "HSE06-D3(BJ)": 2.34, "rev-vdW-DF2": 2.42, "RPBE": 2.17, "ωB97M-V": 2.46}, "agreement": "The 4 methods with dispersion agree on the sign, and span 0.26 eV, or 10% of r²SCAN+rVV10's value. RPBE, without dispersion, has the same sign as r²SCAN+rVV10."}, {"quantity": "energy for the atom to leave with its ligands", "definition": "[the surface with 1 H on its Mg atom and 1 F fewer] → [the surface without its Mg atom and 2 F] + MgHF", "eV": {"r²SCAN+rVV10": 5.28, "HSE06-D3(BJ)": 5.11, "rev-vdW-DF2": 4.6, "RPBE": 3.74, "ωB97M-V": 5.04}, "agreement": "The 4 methods with dispersion agree on the sign, and span 0.68 eV, or 13% of r²SCAN+rVV10's value. RPBE, without dispersion, has the same sign as r²SCAN+rVV10."}, {"quantity": "energy for the atom to leave as its plain halide", "definition": "[the starting surface] → [the surface without its Mg atom and 2 F] + MgF₂", "eV": {"r²SCAN+rVV10": 6.21, "HSE06-D3(BJ)": 5.95, "rev-vdW-DF2": 5.42, "RPBE": 4.37, "ωB97M-V": 5.95}, "agreement": "The 4 methods with dispersion agree on the sign, and span 0.79 eV, or 13% of r²SCAN+rVV10's value. RPBE, without dispersion, has the same sign as r²SCAN+rVV10."}, {"quantity": "energy of the whole removal from this site", "definition": "[the starting surface] + H₂ → [the surface without its Mg atom and 2 F] + MgHF + HF", "eV": {"r²SCAN+rVV10": 7.88, "HSE06-D3(BJ)": 7.46, "rev-vdW-DF2": 7.02, "RPBE": 5.91, "ωB97M-V": 7.5}, "agreement": "The 4 methods with dispersion agree on the sign, and span 0.86 eV, or 11% of r²SCAN+rVV10's value. RPBE, without dispersion, has the same sign as r²SCAN+rVV10."}, {"quantity": "energy of the vacancy's healing", "definition": "[the surface without its Mg atom and 2 F] → [the surface without its Mg atom and 2 F, with its other metal atoms free to change sites]", "eV": {"HSE06-D3(BJ)": -0.99, "rev-vdW-DF2": -1.0, "RPBE": -0.99, "ωB97M-V": -1.03}}, {"quantity": "energy of the whole removal from the bulk crystal", "definition": "[one Mg atom's share of the bulk crystal] + H₂ → MgHF + HF", "eV": {"r²SCAN+rVV10": 6.04, "HSE06-D3(BJ)": 5.74, "rev-vdW-DF2": 5.41, "RPBE": 4.58, "ωB97M-V": 5.73}, "agreement": "The 4 methods with dispersion agree on the sign, and span 0.63 eV, or 10% of r²SCAN+rVV10's value. RPBE, without dispersion, has the same sign as r²SCAN+rVV10."}, {"quantity": "energy to take up the last ligand from another reagent", "definition": "[the starting surface] + SiH₄ → [the surface with 1 H on its Mg atom and 1 F fewer] + SiH₃F", "eV": {"r²SCAN+rVV10": 1.44, "HSE06-D3(BJ)": 1.34, "rev-vdW-DF2": 1.32, "RPBE": 1.2, "ωB97M-V": 1.36}, "agreement": "The 4 methods with dispersion agree on the sign, and span 0.12 eV, or 8% of r²SCAN+rVV10's value. RPBE, without dispersion, has the same sign as r²SCAN+rVV10."}, {"quantity": "energy of the whole removal from this site by that reagent", "definition": "[the starting surface] + SiH₄ → [the surface without its Mg atom and 2 F] + MgHF + SiH₃F", "eV": {"r²SCAN+rVV10": 6.72, "HSE06-D3(BJ)": 6.46, "rev-vdW-DF2": 5.92, "RPBE": 4.94, "ωB97M-V": 6.4}, "agreement": "The 4 methods with dispersion agree on the sign, and span 0.80 eV, or 12% of r²SCAN+rVV10's value. RPBE, without dispersion, has the same sign as r²SCAN+rVV10."}], "notes": ["In the search for the surface with 1 H on its Mg atom and 1 F fewer, the learned potential met a form 0.26 eV below its own lowest, in which a ligand was no longer bonded to the reacting atom, and which DFT didn't calculate. That form was passed over, so the state may be metastable.", "The energies of leaving and removal are to the vacancy at the atom's own site. Adding the energy of healing gives them once its neighbours have moved."], "states": {"about": "All of these are r²SCAN+rVV10's, unless a key names another method. An atom's number is its place in the cell, and a bonded neighbour is any atom within about 1.3 times the sum of the covalent radii. A slab's gap and edges are those of the whole thin slab at its k-points, surface states and underside included, so they aren't the material's own. Where a molecule has no bound empty level, its LUMO is a state of its box. The dipole is the whole cell's, and is positive where its positive end is on top. Numbers differ from state to state. Positions are those of the reacting atom, its ligands and their bonded neighbours, or of the atoms around a vacancy, with the vacuum along +z.", "each": [{"state": "the starting surface", "formula": "Mg₄₈F₉₆", "bonded_neighbours_Å": {"Mg47": "F111 1.91, F96 1.96, F128 1.96, F121 1.96, F118 1.96"}, "bonds_that_tie_it_to_the_surface_Å": {"Mg47": [1.91, 1.96, 1.96, 1.96, 1.96]}, "bader_charges_e": {"Mg47": 1.8}, "gap_eV": {"r²SCAN+rVV10": 6.8, "HSE06-D3(BJ)": 8.13}, "band_edges_from_the_vacuum_eV": {"r²SCAN+rVV10": {"highest_filled": -9.19, "lowest_empty": -2.39}, "HSE06-D3(BJ)": {"highest_filled": -10.33, "lowest_empty": -2.2}}, "dipole_e_Å": 0.01, "positions_Å": "Mg47 3.25 3.04 13.72; F96 2.03 4.55 13.90; F111 3.25 3.04 11.81; F118 4.48 1.52 13.90; F121 4.49 4.55 13.90; F128 2.03 1.52 13.91"}, {"state": "the surface with 1 H on its Mg atom and 1 F fewer", "formula": "Mg₄₈HF₉₅", "other_starts_relaxed_by_dft_lie_higher_by_eV": [0.04], "bonded_neighbours_Å": {"Mg47": "F111 1.92, F96 1.96, F118 1.97, F127 1.97, H144 1.92"}, "bonds_that_tie_it_to_the_surface_Å": {"Mg47": [1.92, 1.96, 1.97, 1.97]}, "ligands'_bonds_to_metal_atoms_Å": ["H: H144–Mg36 2.05, H144–Mg47 1.92, H144–Mg48 1.92"], "rise_from_its_starting_place_Å": 0.01, "bader_charges_e": {"Mg47": 1.78, "H144": -0.8}, "gap_eV": {"r²SCAN+rVV10": 6.2, "HSE06-D3(BJ)": 7.09}, "band_edges_from_the_vacuum_eV": {"r²SCAN+rVV10": {"highest_filled": -8.55, "lowest_empty": -2.35}, "HSE06-D3(BJ)": {"highest_filled": -9.25, "lowest_empty": -2.16}}, "dipole_e_Å": 0.0, "positions_Å": "Mg36 6.51 4.55 13.92; Mg47 3.28 3.05 13.73; Mg48 3.28 6.06 13.73; F96 2.04 4.56 13.89; F111 3.26 3.04 11.81; F118 4.49 1.51 13.89; F127 2.04 1.53 13.91; H144 4.46 4.55 13.94"}, {"state": "H₂", "formula": "H₂", "bonded_neighbours_Å": {"H1": "H2 0.74"}, "bader_charges_e": {"H1": 0.0, "H2": 0.0}}, {"state": "HF", "formula": "HF", "bonded_neighbours_Å": {"H1": "F2 0.92"}, "bader_charges_e": {"H1": 0.72, "F2": -0.72}}, {"state": "the surface without its Mg atom and 2 F", "formula": "Mg₄₇F₉₄", "other_starts_relaxed_by_dft_lie_higher_by_eV": [0.09, 0.3], "bonded_neighbours_Å": {"F109": "Mg31 1.88, Mg29 1.89", "F94": "Mg47 1.87, Mg22 1.88", "F116": "Mg46 1.85, Mg34 1.88", "F125": "Mg20 1.86, Mg46 1.88", "Mg47": "F94 1.87, F131 1.89, F112 1.94, F97 2.03, F121 2.07", "Mg36": "F130 1.87, F131 1.88, F117 1.92, F119 2.04, F118 2.06", "Mg22": "F94 1.88, F127 1.89, F96 1.94, F126 1.98, F95 2.09", "Mg20": "F125 1.86, F133 1.90, F124 1.94, F126 1.99, F93 2.02"}, "gap_eV": {"r²SCAN+rVV10": 6.23, "HSE06-D3(BJ)": 7.53}, "dipole_e_Å": 0.28, "positions_Å": "Mg20 -0.02 1.34 13.72; Mg22 0.05 4.73 13.71; Mg36 6.48 4.38 13.76; Mg47 3.29 5.99 13.79; F94 1.91 4.73 13.98; F109 3.29 3.06 11.81; F116 4.62 1.34 13.96; F125 1.82 1.34 13.99"}, {"state": "MgHF", "formula": "MgHF", "bonded_neighbours_Å": {"Mg1": "H2 1.69, F3 1.75"}, "bader_charges_e": {"Mg1": 1.65, "H2": -0.75, "F3": -0.9}, "homo_lumo_gap_eV": {"r²SCAN+rVV10": 6.11, "HSE06-D3(BJ)": 6.52}, "positions_Å": "Mg1 8.04 8.00 8.01; H2 9.64 7.77 8.50; F3 6.38 8.23 7.50"}, {"state": "MgF₂", "formula": "MgF₂", "bonded_neighbours_Å": {"Mg1": "F3 1.74, F2 1.74"}, "bader_charges_e": {"Mg1": 1.78, "F3": -0.89}}, {"state": "the surface without its Mg atom and 2 F, with its other metal atoms free to change sites", "formula": "Mg₄₇F₉₄", "bonded_neighbours_Å": {"Mg22": "F95 1.91, F110 1.92, F120 1.97, F117 1.98, F127 1.99", "F110": "Mg22 1.92, Mg29 1.98, Mg31 1.99", "F117": "Mg46 1.95, Mg22 1.98, Mg34 2.05", "F95": "Mg22 1.91, Mg47 1.91", "F127": "Mg46 1.99, Mg22 1.99, Mg20 2.01", "F120": "Mg22 1.97, Mg47 1.97, Mg36 1.98", "Mg20": "F94 1.87, F133 1.90, F126 1.96, F93 2.01, F127 2.01", "Mg24": "F97 1.87, F128 1.90, F100 1.96, F99 2.01, F98 2.01"}, "gap_eV": {"r²SCAN+rVV10": 6.66, "HSE06-D3(BJ)": 7.96}, "dipole_e_Å": 0.46}, {"state": "SiH₄", "formula": "SiH₄", "bonded_neighbours_Å": {"Si1": "H2 1.48, H4 1.48, H3 1.48, H5 1.48"}, "bader_charges_e": {"Si1": 2.77, "H5": -0.69}}, {"state": "SiH₃F", "formula": "SiH₃F", "bonded_neighbours_Å": {"Si1": "H3 1.48, H2 1.48, H4 1.48, F5 1.60"}, "bader_charges_e": {"Si1": 2.96, "H4": -0.7, "F5": -0.87}}]}, "run_times": ["r²SCAN+rVV10 relaxation in our DFT code, with the learned potential PET-MAD choosing the steps, 7 runs (141 to 144 atoms): 34 to 299 s each on 16 vCPUs (AMD EPYC, Intel Xeon).", "r²SCAN+rVV10 single point in our DFT code, with a search for lower electronic states, 7 runs (141 to 144 atoms): 56 to 127 s each on 16 vCPUs (AMD EPYC, Intel Xeon, Intel Xeon 6975P-C).", "search for low forms with the learned potential PET-MAD and D3(BJ), 5 runs (141 to 144 atoms): 2,482 to 3,923 s each on 16 vCPUs (AMD EPYC, Intel Xeon).", "search for low forms with the learned potential PET-MAD and D3(BJ) (144 atoms): 3,133 s on 32 vCPUs (AMD EPYC).", "rev-vdW-DF2 single point in our DFT code, with a search for lower electronic states, 4 runs (141 to 144 atoms): 37 to 106 s each on 16 vCPUs (AMD EPYC, Intel Xeon).", "RPBE single point in our DFT code, with a search for lower electronic states, 4 runs (141 to 144 atoms): 30 to 34 s each on 16 vCPUs (AMD EPYC).", "HSE06-D3(BJ) single point in our DFT code, with a search for lower electronic states (144 atoms): 17 s on one H100.", "ωB97M-V single point in our DFT code, with a search for lower electronic states, 3 runs (141 to 144 atoms): 32 to 34 s each on one H200.", "HSE06-D3(BJ) single point in our DFT code, with a search for lower electronic states (144 atoms): 290 s on 16 vCPUs (AMD EPYC).", "ωB97M-V single point in our DFT code, with a search for lower electronic states (144 atoms): 1,373 s on 16 vCPUs (Intel Xeon).", "search for a molecule's low forms with the learned potential OrbMol-v2, 6 runs (2 to 5 atoms): 7 to 19 s each on 8 vCPUs (AMD EPYC, Intel Xeon).", "r²SCAN+rVV10 relaxation of a molecule in our DFT code, with the learned potential OrbMol-v2 choosing the steps, 6 runs (2 to 5 atoms): 10 to 37 s each on 16 vCPUs (AMD EPYC, Intel Xeon).", "r²SCAN+rVV10 single point of a molecule in our DFT code, with a search for lower electronic states, 6 runs (2 to 5 atoms): 31 to 86 s each on 8 vCPUs (AMD EPYC).", "rev-vdW-DF2 single point of a molecule in our DFT code, with a search for lower electronic states, 6 runs (2 to 5 atoms): 16 to 39 s each on 8 vCPUs (AMD EPYC).", "RPBE single point of a molecule in our DFT code, with a search for lower electronic states, 6 runs (2 to 5 atoms): 8 to 14 s each on 8 vCPUs (AMD EPYC).", "HSE06-D3(BJ) single point of a molecule in our DFT code, with a search for lower electronic states, 6 runs (2 to 5 atoms): 19 to 42 s each on 8 vCPUs (AMD EPYC).", "ωB97M-V single point of a molecule in our DFT code, with a search for lower electronic states, 6 runs (2 to 5 atoms): 62 to 215 s each on 8 vCPUs (AMD EPYC).", "HSE06-D3(BJ) single point in our DFT code, with a search for lower electronic states, 2 runs (141 atoms): 14 to 17 s each on one H200.", "r²SCAN+rVV10 single point of the bulk crystal in our DFT code, with a search for lower electronic states (6 atoms): 4 s on 16 vCPUs (AMD EPYC).", "rev-vdW-DF2 single point of the bulk crystal in our DFT code, with a search for lower electronic states (6 atoms): 4 s on 16 vCPUs (AMD EPYC).", "RPBE single point of the bulk crystal in our DFT code, with a search for lower electronic states (6 atoms): 3 s on 16 vCPUs (AMD EPYC).", "HSE06-D3(BJ) single point of the bulk crystal in our DFT code, with a search for lower electronic states (6 atoms): 53 s on 16 vCPUs (AMD EPYC).", "ωB97M-V single point of the bulk crystal in our DFT code, with a search for lower electronic states (6 atoms): 18 s on one H200."]}